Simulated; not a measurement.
{"defect": "a regular Si atom, as a place where a carrier may trap itself", "place": "4.1 Å into the amorphous SiO₂ from interface 2, Si(001) under SiO₂", "stack": "SiO₂ on Si(001) (model 3)", "series": ["regular sites of one stack as traps, in a stack of SiO₂ on Si(001) (model 3)"], "model": "The clean cell has 208 atoms and is 10.9 × 10.9 Å in the plane. It repeats 18 Å of Si and 12 Å of amorphous SiO₂, with no vacuum. In the plane the Si has r²SCAN's lattice constant (a = 5.444 Å). The film is one small, fully bonded network of about 2.2 g/cm³, which stands in for the glass. The channel's atoms with one, two and three bonds to O number 2, 5 and 2 at interface 1, and 2, 5 and 0 at interface 2. The cell is one of 48 networks that were annealed by switching bonds under a model of springs, with six H atoms on chosen sorts of site. The learned potential PET-MAD relaxed the lowest, and r²SCAN chose among eight for a low energy, a clean gap, a small field in the channel and a usual density. The cell was aged until 47 anneals and pushes with PET-MAD proposed nothing that r²SCAN put 0.01 eV lower. r²SCAN then relaxed its atoms and its period. A real interface has many local structures, and this is only one. The disorder of so small a cell leaves a built-in field of about 0.5 V/nm in the film, in HSE06, which shifts its levels with depth.", "method": "Plane-wave PAW DFT in our DFT code, with waves that fade out about a cutoff of 510 eV and end at 561, the one k-point (¼, ¼, ¼) and 0.01 eV of Gaussian smearing. The meta-GGA r²SCAN and the screened hybrid HSE06 each relaxed all the atoms, at a fixed lattice. The learned potential PET-MAD, which knows no charge, relaxed 38 starts near this site and proposed 8 forms. Rough neutral single points, and then the relaxed states' orbitals, suggested which charges could be stable with the Fermi level between about -1.6 and 2.7 eV on HSE06's scale below. No charge past ±4 was tried, nor past ±2 in a cell that differs from the clean one only by an O atom or an added H. r²SCAN relaxed the likeliest forms, and some that were built by rule, with the charge 0 or −1. In each charge that it held, it also relaxed any new form among the lowest two that another learned potential found from those forms and 32 or more distortions. That search had two rounds, whose starts and forms are counted together, repeats included. The second had more and other distortions, and handed up to twice as many forms to r²SCAN. HSE06 relaxed the lowest of them and further starts, with the charge 0 or −1. Each charge's lowest state was then solved again, in every functional, with a free spin and a search for lower electronic states. A charge counts only if it stays at the defect. Its periodic images are removed by this study's own solution of Komsa and Pasquarello's model, with a Gaussian charge and a fitted dipole between layers of calculated permittivity, lined up at the far atoms. As a check, HSE06 relaxed each state again in a cell of twice the area, without that search. A layer's band edges are calculated apart, in the same functional on a k-mesh, and lined up by the potential at its inner atoms. They are the bulk material's, and lack a thin layer's confinement, though a monolayer's are those of the lone sheet. A crystal's have r²SCAN's shift from spin–orbit coupling, which nothing else has, and a glass's lie in the tails of its bands. No energy has vibrations or temperature.", "known_errors": "Against 10 measured levels of dangling bonds at Si and SiC under SiO₂, HSE06 was 0.58 eV off on average (28% of the gap). That failed our check, as it did no better between like cases than predicting no change. On Si its +1/0 levels were on average 0.31 eV too low (28%), and its 0/−1 levels 0.13 eV too high (12%). On SiC those of a C adatom over a second-layer C, which may not be the measured centre, were 2.01 eV too high (62%). Against 46 measured levels of main-group defects in bulk crystals, placed in the middle of such stacks' channels, HSE06 gave a value for 43, and was 0.13 eV off on average (7% of the gap). That missed our marks, but beat predicting no change between like cases. Against 24 measured levels of transition metals placed likewise, HSE06 was 0.18 eV off on average (13% of the gap). That passed our check. Against 9 measured levels in insulators, which are less surely assigned, HSE06 gave a value for 7, and was 0.54 eV off on average (8% of the insulator's calculated gap), mostly too low. That missed our marks, but beat predicting no change between like cases. Against 36 measured valence offsets at insulators, HSE06 was 0.73 eV off on average (36% of their size), mostly too low. That missed our marks, but beat predicting no change between like cases. HSE06's isotropic hyperfine couplings were a median of 22% from 9 measured ones. That missed our marks, but beat predicting no change between like cases. This stack's HSE06 barrier for holes from Si into amorphous SiO₂, as a mean over its interfaces, is 0.69 eV (15%) under the median of 4 laboratories' measurements. This stack's HSE06 barrier for electrons from the valence edge of Si into amorphous SiO₂, as a mean over its interfaces, is 0.55 eV (13%) under the median of 2 laboratories' measurements. A 4×4 k-mesh moved r²SCAN's formation energies of seven defects by up to 0.03 eV (about 1%) in a stack on Si that is 12 Å wide, and a Si vacancy's by 0.18 eV (about 5%) in one of 11 Å. The search for forms had one round unless the method says two, and it can miss a lower one, above all in a glass. After one round, a harder search put some charge over 0.1 eV lower in r²SCAN in 18 of 70 random defects, by 0.55 eV on average (19% of those formation energies) and up to 1.3. After two, a third round did so in 8 of 50 others, by 0.47 eV on average (23% of those formation energies) and up to 1.0. A state with fewer than two unpaired electrons had our DFT code's light search for lower electronic states, and its standard one lowered none of 180 such states. In 139 defects, VASP's r²SCAN levels on the same structures differed by 0.02 eV on average (0.8% of the first layer's HSE06 gap).", "notes": ["The clean stack has this site as it stands, so the formation energies are only those of charging or reshaping it.", "None of the other charges that were tried gave HSE06 a deep level in that range. This cell can't show a shallow level.", "The defect may have further levels in its own layer's wider gap, since a charge whose orbital lies in the bands of Si can't be kept on it here."], "conventions": "Edges, levels and orbitals count from each functional's own valence edge of Si, where that layer comes nearest to the defect. A formation energy has the Fermi level there. Atoms keep their numbers in the clean stack. The near atoms' places count from the defect's centre, with z across the layers. Each is at its periodic image nearest that, so a bond may cross the cell's edge. An IAO charge is an atom's charge in our DFT code's intrinsic atomic orbitals.", "the_site_in_the_clean_stack_in_HSE06": {"atoms": [{"atom": "Si140", "bonds_angstrom": ["O 1.621", "O 1.625", "O 1.627", "O 1.628"], "bond_angles_degrees": [103.6, 105.2, 107.6, 109.8, 114.9, 116.0], "iao_charge": 1.86}]}, "band_edges_eV": {"HSE06": {"Si": {"valence": 0.0, "conduction": 1.13}, "amorphous SiO₂": {"valence": -3.89, "conduction": 3.58}}, "HISS": {"Si": {"valence": 0.0, "conduction": 1.41}, "amorphous SiO₂": {"valence": -4.39, "conduction": 4.15}}, "TASK": {"Si": {"valence": 0.0, "conduction": 1.0}, "amorphous SiO₂": {"valence": -3.67, "conduction": 4.83}}, "r²SCAN": {"Si": {"valence": 0.0, "conduction": 0.76}, "amorphous SiO₂": {"valence": -3.3, "conduction": 3.06}}, "G₀W₀ from HSE06, in the bulk crystal, on HSE06's scale, with no like correction to the defect's levels": {"known_error": "G₀W₀'s edges aren't shown to be better than the hybrids'. It has no vertex terms or vibrations, its gap of Si is 1.41 eV, or 26% over the 1.12 measured at room temperature, and a start from r²SCAN made seven crystals' gaps 6 to 15% narrower.", "Si": {"valence": -0.55, "conduction": 0.86}}}, "lowest held charges as the Fermi level rises through the gap of Si": {"HSE06": ["0"], "HISS": ["0"], "TASK": ["0"], "r²SCAN": ["0"]}, "charge_states": [{"charge": "0", "formation_energy_eV": {"HSE06": 0.0, "HISS": 0.0, "r²SCAN": 0.0}, "in_HSE06": {"net_spin_moment_mu_B": 0, "atoms": [{"atom": "Si140", "bonds_angstrom": {"O159": 1.621, "O163": 1.625, "O170": 1.627, "O143": 1.628}, "bond_angles_degrees": [103.6, 105.2, 107.5, 109.8, 115.0, 116.1], "iao_charge": 1.86, "iao_charge_in_the_clean_stack": 1.86}], "largest_move_of_a_host_atom_angstrom": {"within 5 Å": 0.0, "beyond": 0.0}, "included_correction_for_periodic_images_eV": 0.0, "near_atoms_angstrom": {"Si140": [0.0, 0.0, 0.0], "O159": [1.07, -1.18, -0.28], "O163": [0.3, 1.26, -0.99], "O170": [0.04, 0.62, 1.5], "O143": [-1.44, -0.73, -0.19], "Si130": [-2.34, -1.9, 0.5], "Si120": [-0.73, 1.56, 2.58], "Si118": [1.71, -2.34, -1.24], "Si141": [1.21, 2.54, -1.43], "O167": [-1.49, -2.73, 1.62], "O202": [-1.51, 2.77, 1.83], "O150": [2.44, 2.78, -0.41], "O153": [0.86, -2.61, -2.58], "O161": [-1.77, 0.63, 3.39], "O151": [-3.64, -1.17, 1.12], "O176": [3.15, -1.8, -1.67], "O149": [1.86, 2.26, -2.87]}}, "change of HSE06's formation energy in a cell of twice the area, eV": 0.0}], "charges_tried_and_not_held": {"HSE06": {"−1": "an electron lay in the stack's own empty states, wholly or in part"}, "r²SCAN": {"−1": "an electron lay in the stack's own empty states, wholly or in part"}}, "run_times": ["r²SCAN relaxation in our DFT code (208 atoms): 37 s on 16 vCPUs (AMD EPYC).", "search of the defect's forms with the learned potential PET-MAD, 2 runs (208 atoms): 143 to 214 s each on 16 vCPUs (AMD EPYC).", "r²SCAN single point with a search for lower states in our DFT code (208 atoms): 67 s on 16 vCPUs (AMD EPYC).", "r²SCAN rough single points on the proposed forms in our DFT code (208 atoms): 82 s on 16 vCPUs (AMD EPYC 9755).", "r²SCAN relaxation in our DFT code, 3 runs (208 atoms): 9 to 17 s each on one H100.", "relaxations with a learned potential, and not DFT, 2 runs (208 atoms): 5 to 12 s each on one shared H100.", "r²SCAN single point with a search for lower states in our DFT code (208 atoms): 10 s on one H100.", "HSE06 relaxation in our DFT code, 2 runs (208 to 416 atoms): 17 to 32 s each on one H200.", "HSE06 single point with a search for lower states in our DFT code (208 atoms): 27 s on one H200.", "HSE06 relaxation in our DFT code, 3 runs (208 to 416 atoms): 12 to 44 s each on one H100.", "HSE06 single point with a search for lower states in our DFT code (208 atoms): 27 s on one H100.", "HISS single point with a search for lower states in our DFT code (208 atoms): 41 s on one H100.", "HISS single point with a search for lower states in our DFT code (208 atoms): 50 s on one H200.", "TASK single point with a search for lower states in our DFT code (208 atoms): 10 s on one H100.", "TASK single point with a search for lower states in our DFT code (208 atoms): 72 s on 16 vCPUs (AMD EPYC)."]}